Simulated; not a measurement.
{"formula": "BaY4In5", "space_group": "P4/mmm", "property": "plasma frequency and Fermi velocity", "method": {"name": "r²SCAN", "program": "The DFT code and BoltzTraP2 26.3.1", "known_error": "In our tests on 28 metals, its plasma frequencies missed the measured ones by 13% in the median and were mostly too high, most of all in the magnets Fe and FeSn, at 1.7 and 2.6 times the measured."}, "notes": ["BoltzTraP2 interpolated the bands from 200 irreducible k-points. The sums over the Fermi surface are at 300 K, without spin–orbit coupling. The plasma frequency is Drude's, unscreened. All electrons are taken to have one mean free path λ, which isn't calculated. Correlations that make electrons heavier are left out."], "structure": {"cell": {"a": 3.854, "c": 19.245}, "sites": [["Ba", "1a", 0, 0, 0], ["Y", "2g", 0, 0, 0.2169], ["Y", "2g", 0, 0, 0.4056], ["In", "1d", 0.5, 0.5, 0.5], ["In", "2h", 0.5, 0.5, 0.1274], ["In", "2h", 0.5, 0.5, 0.3118]], "relaxed_in": "r²SCAN", "starting_structure": "a calculated one from the Alexandria database"}, "values": {"plasma_frequency_eV": 3.37, "rms_fermi_velocity_1e5_m_per_s": 4.61, "resistivity_times_mean_free_path_1e-16_ohm_m2": 23.3, "lowest_plasma_frequency_eV": 1.99, "highest_plasma_frequency_eV": 3.88, "resistivity_times_mean_free_path_along_best_axis_1e-16_ohm_m2": 17.4, "resistivity_times_mean_free_path_along_worst_axis_1e-16_ohm_m2": 72.8}, "ground_state": {"method": "r²SCAN", "program": "dft", "energy_above_hull_meV_per_atom": 30, "magnetic_order": "none"}, "notes_on_the_results": {"notes": ["The plasma frequency is 3.88 eV in the ab plane and 1.99 along c, with a root mean square of 3.37. On their own k-mesh, these sums have 0.58 states per eV and atom at the Fermi level.", "The resistivity times λ is 17.4 × 10⁻¹⁶ Ω m² in the ab plane and 72.8 along c, with a harmonic mean of 23.3."]}, "run_times": {"this_property": ["r²SCAN single point with band energies (10 atoms, 162 k-points, bands at 44 k-points): 24 s on 4 vCPUs (AMD EPYC).", "r²SCAN single point with band energies, 4 runs (10 atoms, 162 k-points): from 13 s (bands at 98 k-points) to 24 s (bands at 320 k-points) on 16 vCPUs (AMD EPYC), summing to 76 s.", "BoltzTraP2, band interpolation and Boltzmann transport, 3 runs (10 atoms, 12 bands): from 6 s (44 irreducible k-points) to 10 s (200 irreducible k-points) on 4 vCPUs (AMD EPYC), summing to 24 s.", "Together these used 23 vCPU-minutes."]}}